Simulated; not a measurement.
{"series": "dissociative adsorption, as the reaction changes (crystal: diamond; face: (001)-2×1; cover of the other sites: H; at the two atoms of one dimer (bare C and bare C))", "what_changes": "the reaction", "about": "These values are gathered from the members' own records, and the series may have further members that aren't given here. A pair of members is compared in the methods that have both. The methods disagree on it if two put it in opposite orders, each by more than any stated margin, and it's otherwise too close to tell if one is within that margin. Signs are counted likewise. A percentage is null where the mean size is within the margin. Agreement between methods doesn't show that they're right.", "quantities": [{"quantity": "the barrier from the lowest earlier minimum on the surface to the saddle, in eV", "methods_and_checks": ["Plane-wave PAW DFT on slabs in the DFT code, with no zero-point terms. A learned potential proposed the structures, r²SCAN+rVV10 converged them, and any other method is a single point on those. This sort of step missed our check against measurements. Against 3 measured activation energies of hydrides' and HCl's sticking on Si(001) and Ge(001), with zero-point terms added and the lowest of our mechanisms for each, r²SCAN+rVV10 was off by 0.33 eV on average (98% of their mean size), and too low in each. On the same structures the error was 0.26 eV (77%) in HSE06-D3(BJ), 0.21 eV (62%) in rev-vdW-DF2, 0.19 eV (57%) in RPBE. An apparent activation energy of sticking is only a rough measure of the saddle's energy from the gas. RPBE has no dispersion term, so can put a state that dispersion binds, as it does a large adsorbed molecule, far too high. The methods' agreement is therefore also counted without it. A value “on a cluster” is a hybrid's on the slab, corrected to the named method on a cluster that is cut from it, and so isn't independent of that hybrid's."], "members": [{"member": "B(CH₃)₃(g) → B(CH₃)₂* + CH₃*", "r²SCAN+rVV10": 0.62, "CCSD(T) on a cluster": 0.78, "HSE06-D3(BJ)": 0.63, "rev-vdW-DF2": 0.62, "RPBE": 1.23, "ωB97M-V": 0.66}, {"member": "BH₃(g) → BH₂* + H*", "note": "A path with no barrier was found."}, {"member": "H₂O(g) → OH* + H*", "r²SCAN+rVV10": 0.93, "CCSD(T) on a cluster": 1.23, "HSE06-D3(BJ)": 1.01, "rev-vdW-DF2": 0.91, "RPBE": 1.19, "ωB97M-V": 1.0}, {"member": "NH₃(g) → NH₂* + H*", "r²SCAN+rVV10": 0.55, "CCSD(T) on a cluster": 0.79, "HSE06-D3(BJ)": 0.61, "rev-vdW-DF2": 0.53, "RPBE": 0.9, "ωB97M-V": 0.62}, {"member": "PH₃(g) → PH₂* + H*", "note": "Its own record lists a doubt.", "r²SCAN+rVV10": 0.24, "HSE06-D3(BJ)": 0.34, "rev-vdW-DF2": 0.28, "RPBE": 0.41}], "agreement": {"margin": 0.03, "all methods but CCSD(T) on a cluster and RPBE": {"on_each_member's_sign": {"agree": 4, "disagree": 0}, "on_each_pair's_order": {"agree": 5, "disagree": 0, "too_close_to_tell": 1}}, "all methods": {"on_each_member's_sign": {"agree": 4, "disagree": 0}, "on_each_pair's_order": {"agree": 4, "disagree": 1, "too_close_to_tell": 1}}, "HSE06-D3(BJ) against r²SCAN+rVV10": {"on_each_member's_sign": {"agree": 4, "disagree": 0}, "on_each_pair's_order": {"agree": 5, "disagree": 0, "too_close_to_tell": 1}, "mean_difference": 0.0625, "mean_absolute_difference_as_percent_of_the_mean_size": 10.7, "mean_absolute_difference_in_changes_between_members_as_percent_of_their_mean_size": 13.6}, "rev-vdW-DF2 against r²SCAN+rVV10": {"on_each_member's_sign": {"agree": 4, "disagree": 0}, "on_each_pair's_order": {"agree": 6, "disagree": 0}, "mean_difference": 0.0, "mean_absolute_difference_as_percent_of_the_mean_size": 3.4, "mean_absolute_difference_in_changes_between_members_as_percent_of_their_mean_size": 9.3}, "ωB97M-V against r²SCAN+rVV10": {"on_each_member's_sign": {"agree": 3, "disagree": 0}, "on_each_pair's_order": {"agree": 3, "disagree": 0}, "mean_difference": 0.06, "mean_absolute_difference_as_percent_of_the_mean_size": 8.6, "mean_absolute_difference_in_changes_between_members_as_percent_of_their_mean_size": 7.9}, "RPBE against r²SCAN+rVV10": {"on_each_member's_sign": {"agree": 4, "disagree": 0}, "on_each_pair's_order": {"agree": 5, "disagree": 1}, "mean_difference": 0.347, "mean_absolute_difference_as_percent_of_the_mean_size": 59.4, "mean_absolute_difference_in_changes_between_members_as_percent_of_their_mean_size": 65.9}, "CCSD(T) on a cluster against r²SCAN+rVV10": {"on_each_member's_sign": {"agree": 3, "disagree": 0}, "on_each_pair's_order": {"agree": 2, "disagree": 0, "too_close_to_tell": 1}, "mean_difference": 0.233, "mean_absolute_difference_as_percent_of_the_mean_size": 33.3, "mean_absolute_difference_in_changes_between_members_as_percent_of_their_mean_size": 36.8}}}, {"quantity": "the largest rise on the whole way from the reactants to the products, any desorption included, in eV", "methods_and_checks": ["Plane-wave PAW DFT on slabs in the DFT code, with no zero-point terms. A learned potential proposed the structures, r²SCAN+rVV10 converged them, and any other method is a single point on those. This sort of step missed our check against measurements. Against 3 measured activation energies of hydrides' and HCl's sticking on Si(001) and Ge(001), with zero-point terms added and the lowest of our mechanisms for each, r²SCAN+rVV10 was off by 0.33 eV on average (98% of their mean size), and too low in each. On the same structures the error was 0.26 eV (77%) in HSE06-D3(BJ), 0.21 eV (62%) in rev-vdW-DF2, 0.19 eV (57%) in RPBE. An apparent activation energy of sticking is only a rough measure of the saddle's energy from the gas. RPBE has no dispersion term, so can put a state that dispersion binds, as it does a large adsorbed molecule, far too high. The methods' agreement is therefore also counted without it. A value “on a cluster” is a hybrid's on the slab, corrected to the named method on a cluster that is cut from it, and so isn't independent of that hybrid's."], "members": [{"member": "B(CH₃)₃(g) → B(CH₃)₂* + CH₃*", "r²SCAN+rVV10": 0.62, "CCSD(T) on a cluster": 0.78, "HSE06-D3(BJ)": 0.63, "rev-vdW-DF2": 0.62, "RPBE": 1.5, "ωB97M-V": 0.66}, {"member": "BH₃(g) → BH₂* + H*", "note": "No saddle was found.", "r²SCAN+rVV10": 0.0}, {"member": "H₂O(g) → OH* + H*", "r²SCAN+rVV10": 0.93, "CCSD(T) on a cluster": 1.23, "HSE06-D3(BJ)": 1.01, "rev-vdW-DF2": 0.91, "RPBE": 1.19, "ωB97M-V": 1.0}, {"member": "NH₃(g) → NH₂* + H*", "r²SCAN+rVV10": 0.55, "CCSD(T) on a cluster": 0.79, "HSE06-D3(BJ)": 0.61, "rev-vdW-DF2": 0.53, "RPBE": 0.9, "ωB97M-V": 0.62}, {"member": "PH₃(g) → PH₂* + H*", "note": "Its own record lists a doubt.", "r²SCAN+rVV10": 0.24, "HSE06-D3(BJ)": 0.34, "rev-vdW-DF2": 0.28, "RPBE": 0.51}], "agreement": {"margin": 0.03, "all methods but CCSD(T) on a cluster and RPBE": {"on_each_member's_sign": {"agree": 4, "disagree": 0}, "on_each_pair's_order": {"agree": 5, "disagree": 0, "too_close_to_tell": 1}}, "all methods": {"on_each_member's_sign": {"agree": 4, "disagree": 0}, "on_each_pair's_order": {"agree": 4, "disagree": 1, "too_close_to_tell": 1}}, "HSE06-D3(BJ) against r²SCAN+rVV10": {"on_each_member's_sign": {"agree": 4, "disagree": 0}, "on_each_pair's_order": {"agree": 5, "disagree": 0, "too_close_to_tell": 1}, "mean_difference": 0.0625, "mean_absolute_difference_as_percent_of_the_mean_size": 10.7, "mean_absolute_difference_in_changes_between_members_as_percent_of_their_mean_size": 13.6}, "rev-vdW-DF2 against r²SCAN+rVV10": {"on_each_member's_sign": {"agree": 4, "disagree": 0}, "on_each_pair's_order": {"agree": 6, "disagree": 0}, "mean_difference": 0.0, "mean_absolute_difference_as_percent_of_the_mean_size": 3.4, "mean_absolute_difference_in_changes_between_members_as_percent_of_their_mean_size": 9.3}, "ωB97M-V against r²SCAN+rVV10": {"on_each_member's_sign": {"agree": 3, "disagree": 0}, "on_each_pair's_order": {"agree": 3, "disagree": 0}, "mean_difference": 0.06, "mean_absolute_difference_as_percent_of_the_mean_size": 8.6, "mean_absolute_difference_in_changes_between_members_as_percent_of_their_mean_size": 7.9}, "RPBE against r²SCAN+rVV10": {"on_each_member's_sign": {"agree": 4, "disagree": 0}, "on_each_pair's_order": {"agree": 5, "disagree": 1}, "mean_difference": 0.44, "mean_absolute_difference_as_percent_of_the_mean_size": 75.2, "mean_absolute_difference_in_changes_between_members_as_percent_of_their_mean_size": 90.7}, "CCSD(T) on a cluster against r²SCAN+rVV10": {"on_each_member's_sign": {"agree": 3, "disagree": 0}, "on_each_pair's_order": {"agree": 2, "disagree": 0, "too_close_to_tell": 1}, "mean_difference": 0.233, "mean_absolute_difference_as_percent_of_the_mean_size": 33.3, "mean_absolute_difference_in_changes_between_members_as_percent_of_their_mean_size": 36.8}}}, {"quantity": "the saddle's energy from the gas, in eV", "methods_and_checks": ["Plane-wave PAW DFT on slabs in the DFT code, with no zero-point terms. A learned potential proposed the structures, r²SCAN+rVV10 converged them, and any other method is a single point on those. This sort of step missed our check against measurements. Against 3 measured activation energies of hydrides' and HCl's sticking on Si(001) and Ge(001), with zero-point terms added and the lowest of our mechanisms for each, r²SCAN+rVV10 was off by 0.33 eV on average (98% of their mean size), and too low in each. On the same structures the error was 0.26 eV (77%) in HSE06-D3(BJ), 0.21 eV (62%) in rev-vdW-DF2, 0.19 eV (57%) in RPBE. An apparent activation energy of sticking is only a rough measure of the saddle's energy from the gas. RPBE has no dispersion term, so can put a state that dispersion binds, as it does a large adsorbed molecule, far too high. The methods' agreement is therefore also counted without it. A value “on a cluster” is a hybrid's on the slab, corrected to the named method on a cluster that is cut from it, and so isn't independent of that hybrid's."], "members": [{"member": "B(CH₃)₃(g) → B(CH₃)₂* + CH₃*", "r²SCAN+rVV10": 0.24, "CCSD(T) on a cluster": 0.33, "HSE06-D3(BJ)": 0.25, "rev-vdW-DF2": 0.28, "RPBE": 1.5, "ωB97M-V": 0.19}, {"member": "BH₃(g) → BH₂* + H*", "note": "A path with no barrier was found."}, {"member": "H₂O(g) → OH* + H*", "r²SCAN+rVV10": 0.59, "CCSD(T) on a cluster": 0.94, "HSE06-D3(BJ)": 0.69, "rev-vdW-DF2": 0.6, "RPBE": 1.1, "ωB97M-V": 0.69}, {"member": "NH₃(g) → NH₂* + H*", "r²SCAN+rVV10": 0.32, "CCSD(T) on a cluster": 0.56, "HSE06-D3(BJ)": 0.38, "rev-vdW-DF2": 0.31, "RPBE": 0.89, "ωB97M-V": 0.39}, {"member": "PH₃(g) → PH₂* + H*", "note": "Its own record lists a doubt.", "r²SCAN+rVV10": 0.01, "HSE06-D3(BJ)": 0.06, "rev-vdW-DF2": 0.06, "RPBE": 0.51}], "agreement": {"margin": 0.03, "all methods but CCSD(T) on a cluster and RPBE": {"on_each_member's_sign": {"agree": 3, "disagree": 0, "too_close_to_tell": 1}, "on_each_pair's_order": {"agree": 5, "disagree": 0, "too_close_to_tell": 1}}, "all methods": {"on_each_member's_sign": {"agree": 3, "disagree": 0, "too_close_to_tell": 1}, "on_each_pair's_order": {"agree": 4, "disagree": 2}}, "HSE06-D3(BJ) against r²SCAN+rVV10": {"on_each_member's_sign": {"agree": 3, "disagree": 0, "too_close_to_tell": 1}, "on_each_pair's_order": {"agree": 6, "disagree": 0}, "mean_difference": 0.055, "mean_absolute_difference_as_percent_of_the_mean_size": 19.0, "mean_absolute_difference_in_changes_between_members_as_percent_of_their_mean_size": 15.4}, "rev-vdW-DF2 against r²SCAN+rVV10": {"on_each_member's_sign": {"agree": 3, "disagree": 0, "too_close_to_tell": 1}, "on_each_pair's_order": {"agree": 5, "disagree": 0, "too_close_to_tell": 1}, "mean_difference": 0.0225, "mean_absolute_difference_as_percent_of_the_mean_size": 9.5, "mean_absolute_difference_in_changes_between_members_as_percent_of_their_mean_size": 11.5}, "ωB97M-V against r²SCAN+rVV10": {"on_each_member's_sign": {"agree": 3, "disagree": 0}, "on_each_pair's_order": {"agree": 3, "disagree": 0}, "mean_difference": 0.04, "mean_absolute_difference_as_percent_of_the_mean_size": 19.1, "mean_absolute_difference_in_changes_between_members_as_percent_of_their_mean_size": 42.9}, "RPBE against r²SCAN+rVV10": {"on_each_member's_sign": {"agree": 3, "disagree": 0, "too_close_to_tell": 1}, "on_each_pair's_order": {"agree": 4, "disagree": 2}, "mean_difference": 0.71, "mean_absolute_difference_as_percent_of_the_mean_size": 244.8, "mean_absolute_difference_in_changes_between_members_as_percent_of_their_mean_size": 128.6}, "CCSD(T) on a cluster against r²SCAN+rVV10": {"on_each_member's_sign": {"agree": 3, "disagree": 0}, "on_each_pair's_order": {"agree": 3, "disagree": 0}, "mean_difference": 0.227, "mean_absolute_difference_as_percent_of_the_mean_size": 59.1, "mean_absolute_difference_in_changes_between_members_as_percent_of_their_mean_size": 74.3}}}, {"quantity": "the adsorption energy, in eV", "methods_and_checks": ["Plane-wave PAW DFT on slabs in the DFT code, with no zero-point terms. A learned potential proposed the structures, r²SCAN+rVV10 converged them, and any other method is a single point on those. This sort of step missed our check against measurements. Against 3 measured activation energies of hydrides' and HCl's sticking on Si(001) and Ge(001), with zero-point terms added and the lowest of our mechanisms for each, r²SCAN+rVV10 was off by 0.33 eV on average (98% of their mean size), and too low in each. On the same structures the error was 0.26 eV (77%) in HSE06-D3(BJ), 0.21 eV (62%) in rev-vdW-DF2, 0.19 eV (57%) in RPBE. An apparent activation energy of sticking is only a rough measure of the saddle's energy from the gas. RPBE has no dispersion term, so can put a state that dispersion binds, as it does a large adsorbed molecule, far too high. The methods' agreement is therefore also counted without it. A value “on a cluster” is a hybrid's on the slab, corrected to the named method on a cluster that is cut from it, and so isn't independent of that hybrid's."], "members": [{"member": "B(CH₃)₃(g) → B(CH₃)₂* + CH₃*", "r²SCAN+rVV10": -0.38, "CCSD(T) on a cluster": -0.46, "HSE06-D3(BJ)": -0.38, "rev-vdW-DF2": -0.34, "RPBE": 0.27, "ωB97M-V": -0.47}, {"member": "BH₃(g) → BH₂* + H*", "r²SCAN+rVV10": -0.09, "CCSD(T) on a cluster": -0.11, "HSE06-D3(BJ)": -0.11, "rev-vdW-DF2": -0.09, "RPBE": 0.03, "ωB97M-V": -0.11}, {"member": "H₂O(g) → OH* + H*", "r²SCAN+rVV10": -0.34, "CCSD(T) on a cluster": -0.29, "HSE06-D3(BJ)": -0.31, "rev-vdW-DF2": -0.31, "RPBE": -0.09, "ωB97M-V": -0.3}, {"member": "NH₃(g) → NH₂* + H*", "r²SCAN+rVV10": -0.23, "CCSD(T) on a cluster": -0.22, "HSE06-D3(BJ)": -0.23, "rev-vdW-DF2": -0.21, "RPBE": 0.0, "ωB97M-V": -0.23}, {"member": "PH₃(g) → PH₂* + H*", "note": "Its own record lists a doubt.", "r²SCAN+rVV10": -0.23, "CCSD(T) on a cluster": -0.25, "HSE06-D3(BJ)": -0.27, "rev-vdW-DF2": -0.22, "RPBE": 0.09, "ωB97M-V on a cluster": -0.26}], "agreement": {"margin": 0.03, "all methods but CCSD(T) on a cluster and RPBE and ωB97M-V on a cluster": {"on_each_member's_sign": {"agree": 5, "disagree": 0}, "on_each_pair's_order": {"agree": 8, "disagree": 0, "too_close_to_tell": 2}}, "all methods": {"on_each_member's_sign": {"agree": 1, "disagree": 2, "too_close_to_tell": 2}, "on_each_pair's_order": {"agree": 3, "disagree": 6, "too_close_to_tell": 1}}, "HSE06-D3(BJ) against r²SCAN+rVV10": {"on_each_member's_sign": {"agree": 5, "disagree": 0}, "on_each_pair's_order": {"agree": 9, "disagree": 0, "too_close_to_tell": 1}, "mean_difference": -0.006, "mean_absolute_difference_as_percent_of_the_mean_size": 7.1, "mean_absolute_difference_in_changes_between_members_as_percent_of_their_mean_size": 23.2}, "rev-vdW-DF2 against r²SCAN+rVV10": {"on_each_member's_sign": {"agree": 5, "disagree": 0}, "on_each_pair's_order": {"agree": 8, "disagree": 0, "too_close_to_tell": 2}, "mean_difference": 0.02, "mean_absolute_difference_as_percent_of_the_mean_size": 7.9, "mean_absolute_difference_in_changes_between_members_as_percent_of_their_mean_size": 14.5}, "ωB97M-V against r²SCAN+rVV10": {"on_each_member's_sign": {"agree": 4, "disagree": 0}, "on_each_pair's_order": {"agree": 6, "disagree": 0}, "mean_difference": -0.0175, "mean_absolute_difference_as_percent_of_the_mean_size": 14.4, "mean_absolute_difference_in_changes_between_members_as_percent_of_their_mean_size": 41.8}, "CCSD(T) on a cluster against r²SCAN+rVV10": {"on_each_member's_sign": {"agree": 5, "disagree": 0}, "on_each_pair's_order": {"agree": 9, "disagree": 0, "too_close_to_tell": 1}, "mean_difference": -0.012, "mean_absolute_difference_as_percent_of_the_mean_size": 14.2, "mean_absolute_difference_in_changes_between_members_as_percent_of_their_mean_size": 42.0}, "RPBE against r²SCAN+rVV10": {"on_each_member's_sign": {"agree": 1, "disagree": 2, "too_close_to_tell": 2}, "on_each_pair's_order": {"agree": 3, "disagree": 5, "too_close_to_tell": 2}, "mean_difference": 0.314, "mean_absolute_difference_as_percent_of_the_mean_size": 123.6, "mean_absolute_difference_in_changes_between_members_as_percent_of_their_mean_size": 166.7}}}, {"quantity": "the reaction energy, in eV", "methods_and_checks": ["Plane-wave PAW DFT on slabs in the DFT code, with no zero-point terms. A learned potential proposed the structures, r²SCAN+rVV10 converged them, and any other method is a single point on those. This sort of step missed our check against measurements. Against 3 measured activation energies of hydrides' and HCl's sticking on Si(001) and Ge(001), with zero-point terms added and the lowest of our mechanisms for each, r²SCAN+rVV10 was off by 0.33 eV on average (98% of their mean size), and too low in each. On the same structures the error was 0.26 eV (77%) in HSE06-D3(BJ), 0.21 eV (62%) in rev-vdW-DF2, 0.19 eV (57%) in RPBE. An apparent activation energy of sticking is only a rough measure of the saddle's energy from the gas. RPBE has no dispersion term, so can put a state that dispersion binds, as it does a large adsorbed molecule, far too high. The methods' agreement is therefore also counted without it. A value “on a cluster” is a hybrid's on the slab, corrected to the named method on a cluster that is cut from it, and so isn't independent of that hybrid's."], "members": [{"member": "B(CH₃)₃(g) → B(CH₃)₂* + CH₃*", "r²SCAN+rVV10": -2.33, "CCSD(T) on a cluster": -2.47, "HSE06-D3(BJ)": -2.44, "rev-vdW-DF2": -2.12, "RPBE": -0.65, "ωB97M-V": -2.58}, {"member": "BH₃(g) → BH₂* + H*", "r²SCAN+rVV10": -3.8, "CCSD(T) on a cluster": -3.65, "HSE06-D3(BJ)": -3.89, "rev-vdW-DF2": -3.58, "RPBE": -2.99, "ωB97M-V": -3.85}, {"member": "H₂O(g) → OH* + H*", "r²SCAN+rVV10": -3.03, "CCSD(T) on a cluster": -2.9, "HSE06-D3(BJ)": -3.06, "rev-vdW-DF2": -2.82, "RPBE": -2.28, "ωB97M-V": -3.11}, {"member": "NH₃(g) → NH₂* + H*", "r²SCAN+rVV10": -3.0, "HSE06-D3(BJ)": -3.09, "rev-vdW-DF2": -2.81, "RPBE": -2.17, "ωB97M-V": -3.12}, {"member": "PH₃(g) → PH₂* + H*", "note": "Its own record lists a doubt.", "r²SCAN+rVV10": -3.21, "CCSD(T) on a cluster": -3.17, "HSE06-D3(BJ)": -3.39, "rev-vdW-DF2": -2.99, "RPBE": -2.24, "ωB97M-V on a cluster": -3.32}], "agreement": {"margin": 0.03, "all methods but CCSD(T) on a cluster and RPBE and ωB97M-V on a cluster": {"on_each_member's_sign": {"agree": 5, "disagree": 0}, "on_each_pair's_order": {"agree": 9, "disagree": 0, "too_close_to_tell": 1}}, "all methods": {"on_each_member's_sign": {"agree": 5, "disagree": 0}, "on_each_pair's_order": {"agree": 8, "disagree": 1, "too_close_to_tell": 1}}, "HSE06-D3(BJ) against r²SCAN+rVV10": {"on_each_member's_sign": {"agree": 5, "disagree": 0}, "on_each_pair's_order": {"agree": 9, "disagree": 0, "too_close_to_tell": 1}, "mean_difference": -0.1, "mean_absolute_difference_as_percent_of_the_mean_size": 3.3, "mean_absolute_difference_in_changes_between_members_as_percent_of_their_mean_size": 10.2}, "rev-vdW-DF2 against r²SCAN+rVV10": {"on_each_member's_sign": {"agree": 5, "disagree": 0}, "on_each_pair's_order": {"agree": 9, "disagree": 0, "too_close_to_tell": 1}, "mean_difference": 0.21, "mean_absolute_difference_as_percent_of_the_mean_size": 6.8, "mean_absolute_difference_in_changes_between_members_as_percent_of_their_mean_size": 2.2}, "ωB97M-V against r²SCAN+rVV10": {"on_each_member's_sign": {"agree": 4, "disagree": 0}, "on_each_pair's_order": {"agree": 5, "disagree": 0, "too_close_to_tell": 1}, "mean_difference": -0.125, "mean_absolute_difference_as_percent_of_the_mean_size": 4.1, "mean_absolute_difference_in_changes_between_members_as_percent_of_their_mean_size": 14.4}, "RPBE against r²SCAN+rVV10": {"on_each_member's_sign": {"agree": 5, "disagree": 0}, "on_each_pair's_order": {"agree": 8, "disagree": 1, "too_close_to_tell": 1}, "mean_difference": 1.01, "mean_absolute_difference_as_percent_of_the_mean_size": 32.8, "mean_absolute_difference_in_changes_between_members_as_percent_of_their_mean_size": 64.1}, "CCSD(T) on a cluster against r²SCAN+rVV10": {"on_each_member's_sign": {"agree": 4, "disagree": 0}, "on_each_pair's_order": {"agree": 6, "disagree": 0}, "mean_difference": 0.045, "mean_absolute_difference_as_percent_of_the_mean_size": 3.7, "mean_absolute_difference_in_changes_between_members_as_percent_of_their_mean_size": 20.9}}}]}